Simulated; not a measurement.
{"formula": "SrPt(SO4)2", "space_group": "C2/m", "property": "relaxed structure and formation energy", "method": {"name": "r²SCAN", "program": "dft", "known_error": "On oxides and halides in our tests, it missed measured formation enthalpies by 0.07 eV per atom and volumes by 1% on average. Its competing phases and elements may have used any of our builds. Put on one zero, their energies agreed within 0.13 meV per atom in nine of ten, but about one magnetic run in fifty ended in another state."}, "notes": ["A learned potential took the relaxation's first steps, and DFT finished it. No distortion of lower symmetry was looked for, except any that an order of spins or orbitals brings, so the crystal may be unstable against one.", "The values with spin–orbit coupling rest on a further run, with no atom moved. All the others leave it out.", "The hull is built from a list of measured and predicted phases of these elements, in the same method. Most of those were relaxed by a learned potential and then loosely by DFT, which in a few left the potential's cell as it was.", "In our tests the cohesive energies of 22 transition metals missed by 0.4 eV per atom on average, and a compound carries its elements' errors in proportion.", "A label such as O1 counts that element's sites, in the structure's order.", "Our list of phases has no other structure of this formula, so none was compared.", "In our tests on compounds of Rh, Ir, Pd, Pt or Au with oxygen or a halogen, the gap in r²SCAN was typically 30 to 50% narrower than HSE06's, which may itself be too wide."], "caution": "Some of these results are doubtful; see the notes after them.", "structure": {"cell": {"a": 10.082, "b": 5.014, "c": 7.815, "beta": 118.44}, "sites": [["Sr", "2a", 0, 0, 0], ["Pt", "2c", 0, 0, 0.5], ["S", "4i", 0.3992, 0, 0.216], ["O", "4i", 0.2753, 0, 0.2596], ["O", "4i", 0.3577, 0, 0.0092], ["O", "8j", 0.0001, 0.2576, 0.6986]], "relaxed_in": "r²SCAN", "before_relaxation": {"source": "a calculated one from the Alexandria database", "space_group": "C2/m", "cell": {"a": 10.403, "b": 5.048, "c": 8, "beta": 118.52}, "sites": [["Sr", "2a", 0, 0, 0], ["Pt", "2c", 0, 0, 0.5], ["S", "4i", 0.398, 0, 0.214], ["O", "4i", 0.2727, 0, 0.2479], ["O", "4i", 0.3651, 0, 0.0135], ["O", "8j", 0.0042, 0.2565, 0.699]]}}, "values": {"formation_energy_eV_per_atom": -1.672, "energy_above_hull_meV_per_atom": 32, "cohesive_energy_eV_per_atom": 4.68, "band_gap_eV": 2.3, "gap_is_direct": true, "least_direct_gap_eV": 2.3, "density_g_per_cm3": 4.54, "volume_Å3_per_atom": 14.47, "magnetic_order": "none", "formation_energy_with_spin_orbit_eV_per_atom": -1.67, "band_gap_with_spin_orbit_eV": 2.22, "least_direct_gap_with_spin_orbit_eV": 2.22, "dimensions_of_bonding": 3, "is_polar": false, "nearest_neighbours_Å": {"S–O": 1.44, "Pt–O": 2.02, "Sr–O": 2.54}, "neighbours": {"Sr": "10 O (2 at 2.54, 4 at 2.69 and 4 at 2.91 Å)", "Pt": "4 O at 2.02 Å [PtO₄ square, angles 80 to 100°]", "S": "4 O (1 at 1.44, 1 at 1.46 and 2 at 1.52 Å)", "O1": "1 S at 1.44 Å and 1 Sr at 2.54 Å", "O2": "1 S at 1.46 Å and 2 Sr at 2.91 Å", "O3": "1 S at 1.52 Å, 1 Pt at 2.02 Å (S–O–Pt 127°) and 1 Sr at 2.69 Å"}, "shortest_distances_of_other_pairs_Å": {"Sr–Pt": 3.91}, "lowest_mixture_of_other_formulas": [{"formula": "PtSO4", "space_group": "P4_2/m", "share_of_atoms": 0.5, "formation_energy_eV_per_atom": -0.985, "structure_is_from": "OQMD"}, {"formula": "SrSO4", "space_group": "P2_1/c", "share_of_atoms": 0.5, "formation_energy_eV_per_atom": -2.424, "structure_is_by_analogy": true}], "energy_above_that_mixture_meV_per_atom": 32}, "notes_on_the_results": {"notes": ["In a separate calculation of its elastic constants at 0 K, a strain lowered the structure's energy, so it came out mechanically unstable. These values are for it undistorted.", "Through its 10 O, Sr shares edges with 2 Sr, 2 Pt and 4 S, and corners with 2 S. Through its 4 O, Pt shares edges with 2 Sr, and corners with 4 S. Through its 4 O, S shares edges with 2 Sr, and corners with 1 Sr and 2 Pt.", "The formation energy is relative to fcc Sr (ferromagnetic in r²SCAN, unlike the real metal; the moments lower that metal by about 8 meV per Sr atom), fcc Pt, orthorhombic S₈ and O₂ molecules.", "The SrSO₄ in the mixture lies 2 meV per atom below a measured form, which is in space group Pnma (COD 9004483).", "No moments survive from a start with parallel spins.", "The band gap is direct, at a point near k = (0.03, 0.5, −0.5). The valence bands are as high at the zone-boundary point k = (0.5, 0.5, −0.5), to within 0.01 eV. Here k is in the reciprocal axes of the conventional cell."]}, "run_times": {"relaxation_and_ground_state": ["The learned potential PET-MAD, first guess at the structure, which DFT may not use (12 atoms): 13 s on 4 vCPUs (AMD EPYC).", "r²SCAN single point, 3 runs (12 atoms): from 7 s (45 k-points) to 17 s (240 k-points) on 4 vCPUs (AMD EPYC), summing to 36 s.", "r²SCAN relaxation (12 atoms, 60 k-points, 7 steps): 18 s on 4 vCPUs (AMD EPYC).", "r²SCAN single point with band energies (12 atoms, 60 k-points, bands at 107 k-points): 9 s on 16 vCPUs (AMD EPYC).", "r²SCAN single point with band energies (12 atoms, 60 k-points, bands at 23 k-points): 12 s on 4 vCPUs (AMD EPYC).", "r²SCAN+SOC single point with band energies (12 atoms, 45 k-points, bands at 14 k-points): 10 s on 16 vCPUs (AMD EPYC).", "Together these used 10 vCPU-minutes."]}}